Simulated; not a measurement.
{"step": "Al(CH3CH(CH3)O)(C2H5)* → Al(C2H5)* + CH3CH(CH3)O*", "face": "γ-TiAl(110)", "about": "Part of a network of reactions for the thermal atomic layer deposition of TiAl on itself. The slab was cut from the crystal at rev-vdW-DF2's lattice (a = 2.808, c = 4.064 Å), and is 8.4 Å thick, with its lowest 57% of atoms held and Al outermost. Its indices are those of the usual four-atom cell, whose a is √2 times that one. In rev-vdW-DF2 it had the lowest surface energy, by only 1 to 3%, of 8 endings of 5 low-index faces that aren't polar, each in its smallest cell, at chemical potentials midway between those of the film's equilibria with its two neighbouring solids. In rev-vdW-DF2's tests of this slab with Cl, CO and an adatom, a finer k-mesh than the energies' moved an energy of adsorption by up to 0.02 eV (1.3%), a wider cell (where the site was the same) by 0.02 eV (1.4%), and more held layers by 0.09 eV (6.0%), where the percentages are of those energies' mean size. The film is taken to be this form of the crystal, though it may grow in another, or be amorphous. The clean slab has no moment in rev-vdW-DF2, but r²SCAN+rVV10 has a magnetic state that is 5 meV an atom lower, which isn't used.", "method": "Plane-wave PAW DFT in our DFT code. rev-vdW-DF2 made the structures and vibrations, from starts that learned potentials proposed, and r²SCAN+rVV10, optB88-vdW and RPBE are single points on those structures. optB88-vdW is close kin to rev-vdW-DF2, so their agreement shows little, and RPBE has no dispersion, so it binds large fragments too weakly. A star marks what is adsorbed. Each fragment is alone in its cell on a clean face, where a film that grows is crowded and rough. Energies are electronic, with no zero-point energy unless they say so. The slab is Al48Ti36, with its lowest 48 atoms held, in a cell of 1.37 nm² by 27.5 Å, with a dipole correction. Its k-mesh is 2×2 shifted for structures and 3×3 for energies, which are extrapolated from a Gaussian smearing of 0.2 eV. Each energy had a search for lower electronic states. rev-vdW-DF2's also tested for a magnet, and the other methods have spin only where it found one. Wavenumbers are with the slab held still, so by the reduced mass the stretch of a bond to one of its atoms is too low, by up to about half where that atom is much the lighter. Reactants and products are each at their lowest found, and apart, from runs that aren't among those timed here. Atoms count as bonded within 1.22 times the sum of their covalent radii plus 0.1 Å, and hollows of different stacking aren't told apart.", "search": "The learned potential PET-MAD began 18 scans and 40 guesses with the bonds half made, and refined the lowest, which it also tried at 24 other places. Another learned potential climbed from 32 copies of the lowest tops. DFT tried 4 of the lowest paths, and a lower one may exist. Moves between sites and conformers are taken to be faster than the step. One calculator jumped between all these structures, which is the likely cause of any warning on its trajectory's energy.", "known_errors": ["Against 15 barriers of small molecules on Ru, Rh, Ir and NiAl, derived from measurements (three are those of functionals that match molecular beams, one of them RPBE), the mean absolute error was 0.41 eV (46% of the mean size) in rev-vdW-DF2, 0.50 (55%) in r²SCAN+rVV10, 0.35 (39%) in optB88-vdW and 0.16 (18%) in RPBE. On average rev-vdW-DF2 put the 7 from the gas 0.56 eV (77%) too low, the 5 splittings on the surface 0.29 eV (31%) too low and the 3 recombinations 0.28 eV (22%) too high. In rev-vdW-DF2, 29 differences between them of over 0.2 eV (0.87 on average) were 58% off, and 86% had the right sign. So rev-vdW-DF2 missed our pass mark (0.2 eV and 25%, with differences under 50% off and 85% right in sign). RPBE met it. Trends between faces are barely tested. No measured case had a halogen, a precursor or a large ligand, or was on Mo or a silicide.", "In all 26 whole reactions that were checked against tabulated enthalpies (of metal halides, carbonyls and RuO₄), all four methods put the way from the gaseous precursor to the film too far uphill, by a mean 1.6 to 1.9 eV a molecule (47% to 57% of the mean size). Their spread doesn't show this error, and how it's shared among the steps is unknown.", "A random 162 steps were searched again on PET-MAD alone, about three times as hard and from another seed. In rev-vdW-DF2 its top was over 0.1 eV lower (about 14% of a typical barrier) in 24, and that much higher in 11. Only 10 of the lower ones were converged saddles that lead to the products, and those were at most 0.5 eV lower.", "As a test of the program alone, VASP made r²SCAN+rVV10 single points on the same structures for 1099 steps of smaller fragments without spin. Its barriers differed from our DFT code's by a mean 0.004 eV (0.6% of their mean size), and by at most 0.03."], "outcome": "The top is a saddle that was converged on DFT's forces, with a negative curvature along its mode. DFT relaxations from its two sides gave the structures before and after it. Those could stop at 0.05 eV/Å, so either may be a shelf and no true minimum.", "top_above_the_reactants_eV": {"rev-vdW-DF2": 0.52, "r²SCAN+rVV10": 0.64, "optB88-vdW": 0.54, "RPBE": 0.64, "range": "0.12 eV, 21% of their mean size (0.12 eV without RPBE)"}, "reaction_energy_eV": {"rev-vdW-DF2": 0.2, "r²SCAN+rVV10": 0.22, "optB88-vdW": 0.23, "RPBE": 0.15, "range": "0.08 eV, 40% of their mean size (0.03 eV without RPBE)", "signs": "agree"}, "rates": {"about": "By transition-state theory, at kT/h over the highest in free energy of the top and the two sides, with no tunnelling, diffusion or count of equivalent paths. Where two fragments meet, a constant is per site, and is to be multiplied by both coverages. The adsorbate's atoms vibrate harmonically on a rigid slab, with imaginary modes and those under 50 cm⁻¹ raised to that, which understates the entropy of what is loosely bound.", "°C": [200, 300, 400], "forward": {"rev-vdW-DF2_zero_point_change_to_the_top_eV": -0.02, "rev-vdW-DF2_prefactor_over_the_top_at_300_°C_per_s": "2.9e+12", "log10_rate_constant_per_s": {"rev-vdW-DF2": [7.1, 8.1, 8.7], "r²SCAN+rVV10": [5.8, 7.0, 7.8], "optB88-vdW": [6.9, 7.9, 8.6], "RPBE": [5.9, 7.0, 7.9], "range": [1.3, 1.1, 0.9], "range_without_RPBE": [1.3, 1.1, 0.9]}}, "backward": {"rev-vdW-DF2_zero_point_change_to_the_top_eV": -0.01, "rev-vdW-DF2_prefactor_over_the_top_at_300_°C_per_s": "6.9e+11", "log10_rate_constant_per_s": {"rev-vdW-DF2": [8.5, 9.1, 9.5], "r²SCAN+rVV10": [7.5, 8.2, 8.8], "optB88-vdW": [8.6, 9.2, 9.6], "RPBE": [6.8, 7.6, 8.3], "range": [1.8, 1.6, 1.3], "range_without_RPBE": [1.1, 1.0, 0.8]}}}, "in_rev-vdW-DF2": {"apart": {"Al(CH3CH(CH3)O)(C2H5)*": "Al to 4 Al and 1 Ti; O to 1 Al", "Al(C2H5)*": "Al to 4 Al and 1 Ti", "CH3CH(CH3)O*": "O to 2 Al"}, "along_the_path": {"before": {"eV_against_the_top_on_the_structures_mesh": -0.22, "parting_Al1–O19_Å": 2.04, "bonded": "Al to 4 Al and 1 Ti; O to 2 Al"}, "top": {"eV_against_the_top_on_the_structures_mesh": 0.0, "parting_Al1–O19_Å": 2.92, "bonded": "Al to 2 Al and 2 Ti; O to 2 Al"}, "after": {"eV_against_the_top_on_the_structures_mesh": -0.31, "parting_Al1–O19_Å": 3.92, "bonded": "Al to 4 Al and 1 Ti; O to 2 Al"}}, "at_the_top": {"bonds_to_the_slab_Å": {"Al1–Al(s)": [2.56, 2.65], "Al1–Ti(s)": [2.78, 2.84], "O19–Al(s)": [1.93, 1.96]}, "own_bonds_Å": {"Al1–C2": 1.99, "C2–C5": 1.54, "C9–C13": 1.52, "C13–C15": 1.52, "C13–O19": 1.47}, "bader_charge_e": "not given, as its basins were doubtful", "work_function_eV": {"clean": 4.29, "with_it": 3.86}, "d_band_centre_of_the_bonded_atoms_when_clean_eV": 1.13, "largest_move_of_a_slab_atom_Å": 0.31, "wavenumbers_cm-1": "57i 51 53 66 75 85 136 158 174 191 206 211 226 247 266 278 389 491 507 578 593 779 889 891 903 919 925 974 1077 1133 1151 1154 1205 1295 1321 1350 1361 1365 1396 1426 1428 1438 1441 1447 1450 2846 2913 2922 2930 2933 2957 2971 2979 2996 2997 3012 3021", "structure_Å": "Al1 0.00 0.00 1.18; C2 0.15 -0.16 3.15; H3 1.17 0.15 3.43; H4 -0.53 0.56 3.63; C5 -0.11 -1.59 3.66; H6 -1.13 -1.93 3.41; H7 0.01 -1.66 4.75; H8 0.58 -2.31 3.20; C9 -3.04 2.69 3.40; H10 -3.76 2.83 4.22; H11 -2.05 2.47 3.82; H12 -2.98 3.64 2.84; C13 -3.50 1.56 2.49; H14 -4.47 1.84 2.03; C15 -3.65 0.23 3.21; H16 -2.71 -0.07 3.68; H17 -3.97 -0.56 2.51; H18 -4.42 0.32 3.99; O19 -2.55 1.43 1.39; Ti(s) -0.12 -1.36 -1.24; Ti(s) -0.08 1.37 -1.31; Al(s) 2.24 -0.01 -0.06; Al(s) -2.42 -0.02 0.08; Al(s) -2.16 2.79 0.09"}}, "run_times": ["a search for a fragment's poses with the learned potential PET-MAD (103 atoms): 920 s on 16 vCPUs (AMD EPYC).", "a search for a step's saddles with the learned potential PET-MAD (103 atoms): 983 s on 16 vCPUs (AMD EPYC).", "rev-vdW-DF2 search for a saddle and its ends in our DFT code, with the learned potential PET-MAD choosing the steps, 2 runs (103 atoms): 940 to 1,614 s each on 16 vCPUs (AMD EPYC, Intel Xeon).", "rev-vdW-DF2 relaxation of a slab in our DFT code (84 atoms): 24 s on 16 vCPUs (AMD EPYC).", "rev-vdW-DF2 single point on a slab in our DFT code, with a search for lower electronic states, 3 runs (84 to 103 atoms): 22 to 383 s each on 16 vCPUs (AMD EPYC).", "r²SCAN+rVV10 single point on a slab in our DFT code, with a search for lower electronic states, 2 runs (84 to 103 atoms): 122 to 186 s each on 16 vCPUs (AMD EPYC).", "optB88-vdW single point on a slab in our DFT code, with a search for lower electronic states, 2 runs (84 to 103 atoms): 37 to 97 s each on 16 vCPUs (AMD EPYC, Intel Xeon).", "RPBE single point on a slab in our DFT code, with a search for lower electronic states, 2 runs (84 to 103 atoms): 27 to 39 s each on 16 vCPUs (AMD EPYC).", "searches for saddles and their ends with a learned potential, and not DFT (103 atoms): 16 s on one shared H100.", "rev-vdW-DF2 force constants of an adsorbate by finite differences in our DFT code, 4 runs (103 atoms): 414 to 478 s each on 16 vCPUs (AMD EPYC)."]}